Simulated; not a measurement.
{"formula": "Sr2InGaSe5", "space_group": "Cmc2_1", "property": "band gap", "method": {"name": "HSE06, without phonons or spin–orbit coupling, but for the values that name the coupling", "program": "dft", "known_error": "In our tests on 150 semiconductors to which it gave 1 to 4 eV, HSE06 missed the measured gap by 0.3 eV on average, and was up to about 1 eV too narrow in ionic ones."}, "notes": ["The change that spin–orbit coupling makes to the gap is from HSE06 made self-consistent with it.", "In our tests on 16 gaps under 4 eV, HSE06 with the coupling was 0.2 eV narrower than measured on average, and it can be 1 eV narrower in an ionic crystal.", "Coordinates of k are in the reciprocal axes of the conventional cell."], "values": {"band_gap_eV": 2.02, "gap_type": "indirect", "valence_top_at": "Γ", "conduction_bottom_at": "zone-boundary point k = (0, 1, 0)", "least_direct_gap_eV": 2.09, "least_direct_gap_at": "Γ", "band_gap_with_spin_orbit_eV": 1.91, "least_direct_gap_with_spin_orbit_eV": 1.99}, "structure": {"cell": {"a": 4.013, "b": 18.868, "c": 12.443}, "sites": [["Sr", "4a", 0, 0.1136, 0], ["Sr", "4a", 0, 0.1208, 0.3735], ["In", "4a", 0, 0.2213, 0.6537], ["Ga", "4a", 0, 0.4385, 0.2368], ["Se", "4a", 0, 0.0453, 0.627], ["Se", "4a", 0, 0.2835, 0.0059], ["Se", "4a", 0, 0.3155, 0.3011], ["Se", "4a", 0, 0.3581, 0.6839], ["Se", "4a", 0, 0.4974, 0.404]], "relaxed_in": "r²SCAN+rVV10", "starting_structure": "a calculated one from the Alexandria database"}, "ground_state": {"method": "r²SCAN+rVV10", "program": "dft", "energy_above_hull_meV_per_atom": 19, "band_gap_eV": 1.55, "magnetic_order": "none"}, "run_times": {"this_property": ["HSE06 single point with band energies, 2 runs (18 atoms, bands at 6 k-points): 36 s (10 k-points) and 53 s (20 k-points) on 16 vCPUs (AMD EPYC).", "r²SCAN+SOC single point with band energies (18 atoms, 20 k-points, with a search for the band edges over many further k-points): 32 s on 16 vCPUs (AMD EPYC).", "HSE06+SOC single point with band energies (18 atoms, 10 k-points, bands at 1 k-point): 63 s on 32 vCPUs (AMD EPYC).", "r²SCAN single point, 2 runs (18 atoms): 13 s (20 k-points) and 33 s (80 k-points) on 4 vCPUs (AMD EPYC).", "r²SCAN single point with band energies (18 atoms, 20 k-points, bands at 48 k-points): 20 s on 16 vCPUs (AMD EPYC).", "r²SCAN single point with band energies, 2 runs (18 atoms, 20 k-points): 13 s (bands at 9 k-points) and 26 s (bands at 8 k-points) on 4 vCPUs (AMD EPYC).", "Together these used 77 vCPU-minutes."]}}